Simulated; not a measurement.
{"formula": "Sc5Al", "space_group": "Cmmm", "property": "magnetic moments under pressure", "method": {"name": "r²SCAN, from cells of slightly less and more volume with the shape and atoms relaxed, at 0 K", "program": "dft", "known_error": "In our tests of r²SCAN on three strongly magnetic metals, the net moment's fall with pressure was within 12% of the measured one in two of them, but three times too small in YFe₂, and in 29 crystals whose d ln m/d ln V was 1 or more, another meta-GGA found no magnetic order in half, and typically differed by a factor of two in the rest."}, "caution": "The crystal's structure or ground state is in some doubt; see the notes after the results.", "structure": {"cell": {"a": 4.49, "b": 13.814, "c": 4.45}, "sites": [["Sc", "2a", 0, 0, 0], ["Sc", "4i", 0, 0.3353, 0], ["Sc", "4j", 0, 0.1583, 0.5], ["Al", "2c", 0.5, 0, 0.5]], "relaxed_in": "r²SCAN", "starting_structure": "a calculated one from the Alexandria database"}, "values": {"log_moment_slope_with_log_volume": 0.91, "hydrostatic_bulk_modulus_GPa": 62.3}, "ground_state": {"method": "r²SCAN", "program": "dft", "energy_above_hull_meV_per_atom": 56, "magnetic_order": "antiferromagnetic"}, "notes_on_the_results": {"notes": ["With 2% less and more volume (steps of 0.02 in ln V), and the shape and atoms relaxed, in the same magnetic order, the pressure changes by +1.29 and −1.20 GPa, which is a bulk modulus of 62.3 GPa. Each 1% of volume changes a by 0.34%, b by 0.32% and c by 0.34%.", "The integral of the spin density's size, which is 0.46 μB per atom, changes by −1.91% when squeezed and by +1.74% when stretched, so d ln m/d ln V is 0.91.", "The remaining notes are on the crystal's structure and ground state.", "DFT often gives a metal weak moments that the real one lacks, so this one's may not be real.", "In its magnetic order, a distortion shifts atoms by up to 0.03 Å, which is averaged out in the structure that is given."]}, "run_times": {"this_property": ["r²SCAN relaxation in a fixed cell, 6 runs (12 atoms, 324 k-points, spin-polarised): from 34 s (1 step) to 66 s (4 steps) on 16 vCPUs (AMD EPYC), summing to 5.3 min."]}}